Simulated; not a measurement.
{"formula": "RuMo2Se4", "space_group": "P-1", "property": "effective masses", "method": {"name": "r²SCAN without spin–orbit coupling or phonons, as the bare bands' conductivity masses, averaged over each edge's carriers at 300 K", "program": "The DFT code and BoltzTraP2 26.3.1", "known_error": "We have no test on the edges of a gap that may lie between d levels, whose masses depend strongly on the functional."}, "notes": ["A carrier's mass is the harmonic mean over directions.", "The distance to the next band is the least at one k-point, among the states within 0.1 eV of the edge."], "structure": {"cell": {"a": 6.705, "b": 6.709, "c": 6.814, "alpha": 92.14, "beta": 94.38, "gamma": 94.02}, "sites": [["Ru", "2i", 0.0504, 0.4108, 0.238], ["Mo", "2i", 0.0845, 0.7625, 0.448], ["Mo", "2i", 0.2633, 0.4589, 0.5906], ["Se", "2i", 0.1222, 0.285, 0.8825], ["Se", "2i", 0.2304, 0.1311, 0.3809], ["Se", "2i", 0.2769, 0.7873, 0.7835], ["Se", "2i", 0.3705, 0.6265, 0.2716]], "relaxed_in": "r²SCAN", "starting_structure": "a calculated one from the Materials Project"}, "values": {"electron_mass_mₑ": 0.74, "electron_masses_by_direction_mₑ": {"at 9° from c": 0.37, "at 12° from b": 0.95, "at 11° from the normal to the bc plane": 3.6}, "electron_density_of_states_mass_mₑ": 1.0, "effective_density_of_conduction_states_at_300_K_per_cm3": 2.6e+19, "conduction_bottom_at": "Γ", "distance_to_the_next_conduction_band_eV": 0.42, "hole_mass_mₑ": 1.0, "hole_masses_by_direction_mₑ": {"at 7° from [10−1]": 0.57, "at 8° from [1−11]": 1.1, "at 13° from [111]": 3.4}, "hole_density_of_states_mass_mₑ": 1.4, "effective_density_of_valence_states_at_300_K_per_cm3": 4.2e+19, "valence_top_at": "Γ", "distance_to_the_next_valence_band_eV": 0.1}, "ground_state": {"method": "r²SCAN", "program": "dft", "energy_above_hull_meV_per_atom": 0, "magnetic_order": "none"}, "notes_on_the_results": {"notes": ["The remaining notes are on the crystal's structure and ground state.", "At its size, the gap in r²SCAN is typically 20 to 40% too narrow, by our tests, and can be under half the real one."]}, "run_times": {"this_property": ["r²SCAN single point with band energies, 5 runs (14 atoms, 90 k-points): from 18 s (bands at 85 k-points) to 32 s (bands at 292 k-points) on 16 vCPUs (AMD EPYC), summing to 2.1 min.", "BoltzTraP2, band interpolation and Boltzmann transport (14 atoms, 5 bands, 609 irreducible k-points): 5 s on 4 vCPUs (AMD EPYC).", "Together these used 35 vCPU-minutes."]}}